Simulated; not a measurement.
{"formula": "BaCu2GeS4", "space_group": "P3_121", "property": "phonon spectrum", "method": {"name": "harmonic phonons by finite displacements in r²SCAN", "program": "The DFT code for the forces and phonopy 4.13 for the interpolation, with our own scripts for the force constants and sums", "known_error": "In our tests of r²SCAN on insulators without moments, the highest optical frequency at Γ, without any longitudinal shift, was typically 1.3% from the measured one (91 crystals) and the entropy at 298 K 1.2% (62), with nine in ten within about 6 and 4%, but one soft polar mode was 30% too low."}, "notes": ["The force constants are from frozen waves at 4 distinct wavevectors, on a superlattice that is at least 12 Å across.", "The LO–TO splitting is from Born charges and ε∞ found by perturbation theory with r²SCAN.", "The optical frequencies at Γ are without the shift of the longitudinal modes.", "The sums over the modes are given whether or not the crystal survives to each temperature, and leave out anharmonicity and thermal expansion.", "An instability between the calculated wavevectors could be missed, as could a weak one to a uniform strain.", "The Debye temperature is that of a Debye spectrum with the same mean frequency, and can lie far from the usual one, which rests on the sound waves.", "The dispersion's lines are in the reciprocal axes of the conventional cell, and run from Γ up to the wave that doubles the primitive cell. A point with * is interpolated, which is least sure for the lowest branches, and can make a real mode imaginary. At ζ = 0 the longitudinal modes have their shift for that direction.", "The remaining notes are on the crystal's structure and ground state.", "A measured crystal that otherwise matches it is reported with a distortion to a lower symmetry, which the calculated one lacks.", "r²SCAN puts Cu's and Ag's filled d levels too high, so such a compound's gap is typically 0.6 to 1.1 eV too narrow, and can close."], "structure": {"cell": {"a": 6.229, "c": 15.446}, "sites": [["Ba", "3a", 0.4318, 0, "1/3"], ["Cu", "6c", 0.0684, 0.4218, 0.4221], ["Ge", "3b", 0.2886, 0, "5/6"], ["S", "6c", 0.0461, 0.5306, 0.0528], ["S", "6c", 0.0944, 0.7632, 0.498]], "relaxed_in": "r²SCAN", "starting_structure": "a measured one from the Crystallography Open Database"}, "values": {"has_imaginary_modes": false, "highest_frequency_cm-1": 401, "optical_frequencies_at_gamma_cm-1": [48, 54, 54, 61, 68, 70, 72, 72, 79, 79, 80, 80, 84, 91, 94, 94, 96, 96, 99, 105, 105, 110, 110, 112, 131, 137, 137, 142, 146, 146, 146, 151, 151, 174, 174, 186, 191, 202, 202, 212, 212, 215, 221, 226, 226, 243, 243, 251, 254, 257, 257, 259, 262, 262, 276, 282, 282, 343, 343, 349, 368, 372, 372, 377, 382, 386, 386, 389, 389], "highest_longitudinal_frequency_at_gamma_cm-1": 401, "frequencies_at_zone_boundary_cm-1": {"A": [27, 29, 29, 31, 51, 51, 66, 66, 70, 70, 73, 76, 76, 79, 81, 82, 82, 93, 93, 96, 100, 100, 101, 108, 111, 111, 117, 135, 135, 139, 144, 144, 147, 149, 149, 149, 170, 181, 181, 196, 196, 204, 211, 214, 214, 225, 228, 228, 241, 248, 248, 257, 257, 257, 260, 264, 264, 279, 279, 283, 342, 347, 347, 370, 374, 374, 384, 384, 386, 386, 386, 390], "M": [54, 60, 64, 64, 70, 70, 71, 75, 75, 76, 80, 80, 82, 82, 84, 87, 89, 90, 93, 98, 99, 101, 102, 104, 112, 118, 125, 131, 133, 138, 138, 144, 151, 151, 153, 154, 171, 175, 180, 188, 194, 196, 211, 213, 218, 219, 221, 226, 242, 244, 252, 252, 259, 263, 264, 265, 266, 267, 274, 282, 347, 347, 353, 364, 368, 376, 379, 380, 384, 388, 388, 393], "L": [55, 59, 66, 67, 69, 69, 71, 73, 74, 77, 78, 79, 81, 83, 85, 87, 90, 91, 94, 95, 99, 99, 102, 109, 112, 116, 125, 131, 133, 137, 140, 143, 151, 152, 153, 154, 171, 177, 177, 190, 193, 196, 212, 214, 215, 219, 223, 225, 242, 244, 252, 253, 260, 263, 264, 265, 266, 267, 275, 282, 346, 349, 353, 363, 370, 372, 381, 382, 384, 385, 391, 391]}, "dispersion_cm-1": {"(ζ, 0, 0)": {"ζ = 0": [0, 0, 0, 48, 54, 54, 61, 68, 70, 72, 72, 79, 79, 80, 81, 84, 91, 94, 94, 95, 96, 99, 105, 106, 110, 110, 112, 131, 137, 138, 142, 146, 146, 146, 151, 152, 174, 175, 186, 191, 202, 204, 212, 213, 215, 221, 226, 230, 243, 251, 251, 254, 257, 257, 259, 262, 268, 276, 282, 282, 343, 343, 349, 368, 372, 373, 377, 382, 386, 388, 389, 401], "ζ = 1/4*": [38, 40, 53, 60, 61, 64, 67, 70, 74, 74, 77, 80, 80, 82, 83, 85, 91, 91, 92, 96, 100, 102, 104, 106, 107, 110, 111, 131, 137, 139, 142, 144, 146, 150, 152, 155, 172, 174, 183, 189, 199, 200, 211, 212, 218, 219, 225, 227, 243, 246, 252, 253, 256, 257, 261, 263, 269, 274, 279, 282, 345, 345, 352, 364, 371, 375, 378, 380, 386, 387, 389, 396], "ζ = 1/2": [54, 60, 64, 64, 70, 70, 71, 75, 75, 76, 80, 80, 82, 82, 84, 87, 89, 90, 93, 98, 99, 101, 102, 104, 112, 118, 125, 131, 133, 138, 138, 144, 151, 151, 153, 154, 171, 175, 180, 188, 194, 196, 211, 213, 218, 219, 221, 226, 242, 244, 252, 252, 259, 263, 264, 265, 266, 267, 274, 282, 347, 347, 353, 364, 368, 376, 379, 380, 384, 388, 388, 393]}, "(ζ, ζ, 0)": {"ζ = 0": [0, 0, 0, 48, 54, 54, 61, 68, 70, 72, 72, 79, 79, 80, 81, 84, 91, 94, 94, 95, 96, 99, 105, 106, 110, 110, 112, 131, 137, 138, 142, 146, 146, 146, 151, 152, 174, 175, 186, 191, 202, 204, 212, 213, 215, 221, 226, 230, 243, 251, 251, 254, 257, 257, 259, 262, 268, 276, 282, 282, 343, 343, 349, 368, 372, 373, 377, 382, 386, 388, 389, 401], "ζ = 1/3*": [61, 61, 70, 70, 71, 73, 73, 73, 75, 78, 78, 80, 80, 82, 85, 86, 86, 92, 93, 98, 98, 101, 101, 104, 116, 123, 123, 135, 135, 138, 141, 145, 145, 152, 153, 153, 171, 171, 181, 190, 194, 194, 213, 213, 218, 220, 220, 223, 244, 247, 247, 255, 256, 256, 266, 267, 267, 275, 275, 277, 349, 349, 351, 364, 364, 378, 379, 381, 386, 386, 390, 390], "ζ = 1/2": [54, 60, 64, 64, 70, 70, 71, 75, 75, 76, 80, 80, 82, 82, 84, 87, 89, 90, 93, 98, 99, 101, 102, 104, 112, 118, 125, 131, 133, 138, 138, 144, 151, 151, 153, 154, 171, 175, 180, 188, 194, 196, 211, 213, 218, 219, 221, 226, 242, 244, 252, 252, 259, 263, 264, 265, 266, 267, 274, 282, 347, 347, 353, 364, 368, 376, 379, 380, 384, 388, 388, 393]}, "(0, 0, ζ)": {"ζ = 0": [0, 0, 0, 48, 54, 54, 61, 69, 70, 72, 72, 79, 79, 80, 80, 84, 91, 94, 94, 95, 95, 99, 105, 105, 110, 110, 112, 135, 137, 137, 142, 146, 146, 148, 151, 151, 174, 174, 186, 191, 202, 202, 212, 212, 215, 226, 226, 229, 243, 243, 251, 257, 257, 259, 262, 262, 264, 277, 282, 282, 343, 343, 349, 372, 372, 376, 382, 385, 386, 386, 389, 389], "ζ = 1/4*": [15, 15, 26, 42, 42, 62, 65, 69, 69, 72, 73, 74, 79, 79, 80, 83, 83, 92, 94, 96, 99, 99, 102, 108, 110, 112, 113, 135, 136, 138, 142, 145, 147, 148, 150, 150, 171, 177, 184, 193, 199, 203, 211, 213, 215, 225, 227, 229, 241, 245, 250, 257, 257, 258, 260, 263, 264, 278, 280, 282, 342, 345, 348, 371, 373, 376, 383, 385, 386, 386, 388, 390], "ζ = 1/2": [27, 29, 29, 31, 51, 51, 66, 66, 70, 70, 73, 76, 76, 79, 81, 82, 82, 93, 93, 96, 100, 100, 101, 108, 111, 111, 117, 135, 135, 139, 144, 144, 147, 149, 149, 149, 170, 181, 181, 196, 196, 204, 211, 214, 214, 225, 228, 228, 241, 248, 248, 257, 257, 257, 260, 264, 264, 279, 279, 283, 342, 347, 347, 370, 374, 374, 384, 384, 386, 386, 386, 390]}}, "density_of_states": {"bin_width_cm-1": 20, "percent_of_modes": [0, 1, 3, 13, 13, 7, 5, 8, 3, 4, 5, 3, 8, 7, 1, 0, 0, 4, 5, 7]}, "mean_frequency_cm-1": 188, "mean_frequency_by_element_cm-1": {"Ba": 93, "Cu": 105, "Ge": 206, "S": 249}, "debye_temperature_of_the_mean_frequency_K": 361, "widest_gap_cm-1": 59, "branch_groups": [{"branches": 36, "range_cm-1": [0, 156], "kinetic_energy_percent": {"Cu": 46, "Ba": 23, "S": 15, "Ge": 15}}, {"branches": 6, "range_cm-1": [169, 204], "kinetic_energy_percent": {"S": 87}}, {"branches": 6, "range_cm-1": [211, 230], "kinetic_energy_percent": {"S": 85}}, {"branches": 12, "range_cm-1": [241, 283], "kinetic_energy_percent": {"S": 89}}, {"branches": 3, "range_cm-1": [342, 353], "kinetic_energy_percent": {"S": 99}}, {"branches": 9, "range_cm-1": [361, 401], "kinetic_energy_percent": {"S": 72, "Ge": 28}}], "zero_point_energy_meV_per_atom": 35.0, "vibrational_free_energy_meV_per_atom": {"50 K": 34, "100 K": 30, "200 K": 12, "298 K": -17, "600 K": -148, "1000 K": -381}, "vibrational_entropy_J_per_K_mol_atoms": {"50 K": 3.9, "100 K": 11.4, "200 K": 23.9, "298 K": 32.7, "600 K": 49.4, "1000 K": 61.9}, "isochoric_heat_capacity_J_per_K_mol_atoms": {"50 K": 7.4, "100 K": 14.7, "200 K": 20.9, "298 K": 22.9, "600 K": 24.4, "1000 K": 24.7}, "isochoric_specific_heat_at_298_K_J_per_g_K": 0.394, "mean_on_site_force_constant_N_per_m": {"Ba": 83, "Cu": 50, "Ge": 240, "S": 133}, "rms_displacement_along_one_axis_at_298_K_Å": {"Ba": 0.098, "Cu": 0.124, "Ge": 0.083, "S": 0.093}, "rms_displacement_along_one_axis_at_0_K_Å": {"Ba": 0.039, "Cu": 0.054, "Ge": 0.04, "S": 0.051}, "rms_displacement_by_axis_at_298_K_Å": {"Ba": {"c": 0.093, "perpendicular to c": 0.1}, "Cu": {"c": 0.131, "perpendicular to c": 0.12}, "Ge": {"c": 0.083, "perpendicular to c": 0.084}, "S": {"c": 0.092, "perpendicular to c": 0.093}}}, "ground_state": {"method": "r²SCAN", "program": "dft", "energy_above_hull_meV_per_atom": 0, "magnetic_order": "none"}, "notes_on_the_results": {"notes": ["The zone's boundary is listed only where a wave doubles the cell. The softest mode there has 33% of its kinetic energy on Ba, 28% on Cu, 26% on S and 13% on Ge, and moves the atoms mostly perpendicular to c.", "The remaining notes are on the crystal's structure and ground state.", "The crystal's relaxation began in space group P3_1 with 24 atoms in the primitive cell, and ended within 0.03 Å of the higher symmetry of space group P3_121."]}, "run_times": {"this_property": ["r²SCAN single point (24 atoms, 72 k-points): 65 s on 4 vCPUs (AMD EPYC).", "r²SCAN single point, 111 runs: from 31 s (24 atoms, 72 k-points) to 2.8 min (48 atoms, 36 k-points) on 16 vCPUs, summing to 2.1 h.", "r²SCAN DFPT permittivity and Born charges with their ground state (24 atoms, 50 k-points, further k-points of its own for the field's response): 6 s on one H100 GPU.", "phonopy, phonon spectrum and thermal properties from given force constants (24 atoms): 5 s on 4 vCPUs (AMD EPYC).", "phonopy, phonon density of states from given force constants (24 atoms): 3 s on 4 vCPUs (AMD EPYC).", "phonopy, phonon dispersion from given force constants (24 atoms): 2 s on 4 vCPUs (AMD EPYC).", "Together these used 33 vCPU-hours and 6 s of an H100."]}}